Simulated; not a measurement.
{"formula": "ZnCl6", "space_group": "P-1", "property": "relaxed structure and formation energy", "method": {"name": "r²SCAN+rVV10", "program": "dft", "known_error": "On crystals of molecules or chains in our tests, it missed measured formation enthalpies by 0.07 eV per atom and volumes by 3% on average. Its competing phases and elements may have used any of our builds. Put on one zero, their energies agreed within 0.13 meV per atom in nine of ten, but about one magnetic run in fifty ended in another state."}, "notes": ["The hull is built from a list of measured and predicted phases of these elements, in the same method. Most of those were relaxed by a learned potential and then loosely by DFT, which in a few left the potential's cell as it was.", "A label such as Cl1 counts that element's sites, in the structure's order.", "The formation energy is relative to hcp Zn and Cl₂ molecules.", "The gap of a halide in r²SCAN+rVV10 is typically 25 to 35% too narrow, by our tests."], "caution": "Some of these results are doubtful; see the notes after them.", "values": {"formation_energy_eV_per_atom": -0.675, "energy_above_hull_meV_per_atom": 53, "cohesive_energy_eV_per_atom": 2.04, "band_gap_eV": 2.33, "gap_is_direct": false, "least_direct_gap_eV": 2.49, "density_g_per_cm3": 2.8, "volume_Å3_per_atom": 23.57, "magnetic_order": "none", "dimensions_of_bonding": 1, "is_polar": false, "nearest_neighbours_Å": {"Cl–Cl": 2.03, "Zn–Cl": 2.38}, "neighbours": {"Zn": "6 Cl (2 at 2.38, 2 at 2.40 and 2 at 2.65 Å) [ZnCl₆ octahedron, uneven bonds, angles 84 to 96°]", "Cl1": "1 Cl at 2.03 Å", "Cl2": "1 Cl at 2.03 Å and 1 Zn at 2.65 Å (Cl–Cl–Zn 107°)", "Cl3": "2 Zn at 2.38 and 2.40 Å (95° apart)"}, "shortest_distances_of_other_pairs_Å": {"Zn–Zn": 3.52}, "lowest_mixture_of_other_formulas": [{"formula": "Cl2", "space_group": "Cmce", "share_of_atoms": 0.571, "formation_energy_eV_per_atom": -0.207, "structure_is_from": "the Materials Project"}, {"formula": "ZnCl2", "space_group": "P4_2/nmc", "share_of_atoms": 0.429, "formation_energy_eV_per_atom": -1.424, "structure_is_from": "the Materials Project"}], "energy_above_that_mixture_meV_per_atom": 53}, "structure": {"cell": {"a": 3.521, "b": 6.489, "c": 7.265, "alpha": 94.3, "beta": 94.43, "gamma": 88.8}, "sites": [["Zn", "1a", 0, 0, 0], ["Cl", "2i", 0.2123, 0.742, 0.4478], ["Cl", "2i", 0.0097, 0.3352, 0.8137], ["Cl", "2i", 0.4823, 0.8415, 0.8172]], "relaxed_in": "r²SCAN+rVV10", "before_relaxation": {"source": "a calculated one from the Open Quantum Materials Database", "space_group": "P-1", "cell": {"a": 3.582, "b": 7.039, "c": 7.425, "alpha": 110.21, "beta": 96.21, "gamma": 97.63}, "sites": [["Zn", "1a", 0, 0, 0], ["Cl", "2i", 0.121, 0.75, 0.4221], ["Cl", "2i", 0.1572, 0.2809, 0.8425], ["Cl", "2i", 0.4433, 0.7916, 0.802]]}}, "notes_on_the_results": {"notes": ["DFT reaches this structure both by itself and after a learned potential has taken the relaxation's first steps. No distortion of lower symmetry was looked for, except any that an order of spins or orbitals brings, so the crystal may be unstable against one.", "The crystal's relaxation moved far from the starting structure.", "Through its 6 Cl, Zn shares edges with 2 Zn.", "The strongest bonds, judged by their lengths, form chains, and the shortest contact between those is Cl–Cl at 2.81 Å.", "No moments survive from a start with parallel spins.", "The band gap is indirect, from a point near k = (0.16, 0.17, −0.25) to the zone-boundary point k = (0, 0, 0.5). The least direct gap lies at the zone-boundary point k = (0, 0, 0.5). Here k is in the reciprocal axes of the conventional cell."]}, "run_times": {"relaxation_and_ground_state": ["The learned potential PET-MAD, first guess at the structure, which DFT may not use (7 atoms): 11 s on 4 vCPUs (AMD EPYC).", "r²SCAN+rVV10 single point, 2 runs (7 atoms, 63 k-points, spin-polarised): 12 to 16 s each on 4 vCPUs (Intel Xeon).", "r²SCAN+rVV10 relaxation, 5 runs (7 atoms): from 7 s (63 k-points, 4 steps) to 21 s (63 k-points, 18 steps) on 16 vCPUs, summing to 60 s.", "r²SCAN+rVV10 single point with band energies, 2 runs (7 atoms, 63 k-points): 8 s (bands at 200 k-points) and 11 s (bands at 104 k-points) on 16 vCPUs (Intel Xeon).", "r²SCAN+rVV10 single point with band energies (7 atoms, 63 k-points, bands at 30 k-points): 13 s on 4 vCPUs (Intel Xeon).", "Together these used 25 vCPU-minutes."]}}